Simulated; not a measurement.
{"formula": "Fr2BrCl7", "space_group": "I4/mmm", "property": "electric field gradients and quadrupole couplings", "method": {"name": "r²SCAN+rVV10", "program": "dft", "known_error": "In our tests on 74 crystals, 83 quadrupole couplings of various elements lay typically 10% from the measured ones, and within 25% four times in five, though small ones can be far off."}, "notes": ["The gradients are for atoms at rest. Vzz is the tensor's principal value of largest size. A coupling is the size of eQVzz/h, for the isotope's tabulated quadrupole moment Q (Stone, IAEA, INDC(NDS)-0833, 2021). A site's number counts its element's sites in the structure's order.", "We haven't compared a gradient at Fr with measurement, so the known error doesn't cover it.", "The values leave out spin–orbit coupling.", "The remaining notes are on the crystal's structure and ground state.", "Nearly all the compounds of Fr from which the hull is built are copies of like elements' compounds, so a missing competing phase is likelier than usual.", "DFT overbinds the Cl₃⁻ ion. In our test of the free ion, Cl⁻ and Cl₂ bind by 1.07 eV in CCSD(T), but by 1.50 in r²SCAN and 1.29 in HSE06. So a crystal that holds it can seem more stable than it is, by about that difference for each ion. In our tests on three salts of Br₃⁻ and I₃⁻, which are measured from the solid halogens, r²SCAN and HSE06 differed by under 0.1 eV, against 0.6 to 0.7 for those of F₃⁻.", "The gap of a halide in r²SCAN+rVV10 is typically 25 to 35% too narrow, by our tests."], "values": {"sites": {"Fr": {"Vzz_1e21_V_per_m2": 0.84, "asymmetry": 0.0}, "Br": {"Vzz_1e21_V_per_m2": -108, "asymmetry": 0.0, "isotope": "79Br", "quadrupole_coupling_size_MHz": 803, "highest_NQR_line_MHz": 401}, "Cl1": {"Vzz_1e21_V_per_m2": 53.9, "asymmetry": 0.0, "Vzz_axis": "along c (towards a neighbouring Cl)", "isotope": "35Cl", "quadrupole_coupling_size_MHz": 106, "highest_NQR_line_MHz": 53.2}, "Cl2": {"Vzz_1e21_V_per_m2": 25.6, "asymmetry": 0.0, "Vzz_axis": "along c (towards a neighbouring Cl)", "isotope": "35Cl", "quadrupole_coupling_size_MHz": 50.6, "highest_NQR_line_MHz": 25.3}, "Cl3": {"Vzz_1e21_V_per_m2": 26.9, "asymmetry": 0.02, "Vzz_axis": "at right angles to c (towards a neighbouring Br)", "isotope": "35Cl", "quadrupole_coupling_size_MHz": 53.2, "highest_NQR_line_MHz": 26.6}}}, "structure": {"cell": {"a": 7.676, "c": 10.927}, "sites": [["Fr", "4d", 0, 0.5, 0.25], ["Br", "2a", 0, 0, 0], ["Cl", "2b", 0, 0, 0.5], ["Cl", "4e", 0, 0, 0.2908], ["Cl", "8h", 0.2208, 0.2208, 0]], "relaxed_in": "r²SCAN+rVV10", "starting_structure": "a guess, made by putting other elements into another crystal's structure, with its cell estimated from like compounds, by learned potentials and a fit to DFT's volumes"}, "ground_state": {"method": "r²SCAN+rVV10", "program": "dft", "energy_above_hull_meV_per_atom": 40, "magnetic_order": "none"}, "notes_on_the_results": {"notes": ["By Löwdin's projections, Cl1's p orbital along the axis of Vzz holds 1.09 electrons, and the two across it 1.92 each on average; Cl2's p orbital along the axis of Vzz holds 1.47 electrons, and the two across it 1.97 each on average; Cl3's p orbital along the axis of Vzz holds 1.46 electrons, and the two across it 1.96 each on average. These counts move charge from anions to cations, so they compare only between sites with like neighbours, and to about 0.03 electron. In our tests such counts followed large changes of a gradient, but not always those of about 10%."]}, "run_times": {"this_property": ["r²SCAN+rVV10 single point with electric field gradients (10 atoms, 5×5×5 k-mesh): 32 s on 4 vCPUs (Intel Xeon).", "r²SCAN+rVV10 single point (10 atoms, 5×5×5 k-mesh): 35 s on 4 vCPUs (Intel Xeon).", "Together these used 4.5 vCPU-minutes."]}}